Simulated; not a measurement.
{"formula": "PdCrTiO6", "space_group": "P4_2nm", "property": "relaxed structure and formation energy", "method": {"name": "r²SCAN", "program": "dft", "known_error": "On oxides and halides in our tests, it missed measured formation enthalpies by 0.07 eV per atom and volumes by 1% on average. Its competing phases and elements may have used any of our builds. Put on one zero, their energies agreed within 0.13 meV per atom in nine of ten, but about one magnetic run in fifty ended in another state."}, "notes": ["A learned potential took the relaxation's first steps, and DFT finished it. No distortion of lower symmetry was looked for, except any that an order of spins or orbitals brings, so the crystal may be unstable against one.", "The hull is built from a list of measured and predicted phases of these elements, in the same method. Most of those were relaxed by a learned potential and then loosely by DFT, which in a few left the potential's cell as it was.", "In our tests the cohesive energies of 22 transition metals missed by 0.4 eV per atom on average, and a compound carries its elements' errors in proportion.", "A label such as O1 counts that element's sites, in the structure's order.", "Our list of phases has no other structure of this formula, so none was compared.", "Its gap is called direct or indirect in the zone of the magnetic cell, which is twice as large as the crystal's primitive cell and folds its bands.", "r²SCAN can choose the wrong magnetic order, or give one to a crystal that really has none."], "caution": "Some of these results are doubtful; see the notes after them.", "values": {"formation_energy_eV_per_atom": -1.951, "energy_above_hull_meV_per_atom": 44, "cohesive_energy_eV_per_atom": 5.21, "band_gap_eV": 0.3, "gap_is_direct": true, "least_direct_gap_eV": 0.3, "density_g_per_cm3": 5.49, "volume_Å3_per_atom": 10.16, "magnetic_order": "antiferromagnetic", "kind_of_order_is_decided_in_this_method": true, "net_moment_μB_per_formula_unit": 0.0, "dimensions_of_bonding": 3, "is_polar": true, "nearest_neighbours_Å": {"Cr–O": 1.89, "Ti–O": 1.92, "Pd–O": 1.98}, "neighbours": {"Pd": "6 O (2 at 1.98, 2 at 1.99 and 2 at 2.01 Å) [PdO₆ octahedron, angles 77 to 101°]", "Cr": "6 O (2 at 1.89, 2 at 1.90 and 2 at 1.91 Å) [CrO₆ octahedron, angles 79 to 99°]", "Ti": "6 O (2 at 1.92 and 4 at 1.96 Å) [TiO₆ octahedron, angles 79 to 99°]", "O1": "1 Cr at 1.91 Å, 1 Ti at 1.92 Å and 1 Pd at 1.98 Å", "O2": "1 Cr at 1.90 Å, 1 Ti at 1.96 Å and 1 Pd at 1.99 Å", "O3": "1 Cr at 1.89 Å, 1 Ti at 1.96 Å and 1 Pd at 2.01 Å"}, "shortest_distances_of_other_pairs_Å": {"Cr–Ti": 2.96, "Pd–Ti": 2.99, "Pd–Cr": 3.0}, "lowest_mixture_of_other_formulas": [{"formula": "Cr5O12", "space_group": "Pbcn", "share_of_atoms": 0.378, "formation_energy_eV_per_atom": -1.969, "structure_is_from": "the Materials Project"}, {"formula": "TiO2", "space_group": "I4_1/amd", "share_of_atoms": 0.333, "formation_energy_eV_per_atom": -3.326, "structure_is_from": "the Materials Project"}, {"formula": "Pd2O3", "space_group": "Cmmm", "share_of_atoms": 0.222, "formation_energy_eV_per_atom": -0.51, "structure_is_from": "OQMD"}, {"formula": "PdO2", "space_group": "Pnnm", "share_of_atoms": 0.067, "formation_energy_eV_per_atom": -0.449, "structure_is_by_analogy": true}], "energy_above_that_mixture_meV_per_atom": 44}, "structure": {"cell": {"a": 4.522, "c": 8.94}, "sites": [["Pd", "2a", 0, 0, 0], ["Cr", "2a", 0, 0, 0.3352], ["Ti", "2a", 0, 0, 0.6659], ["O", "4c", 0.1907, 0.1907, 0.4995], ["O", "4c", 0.1941, 0.1941, 0.1744], ["O", "4c", 0.2046, 0.2046, 0.829]], "relaxed_in": "r²SCAN", "before_relaxation": {"source": "a calculated one from the Alexandria database", "space_group": "P4_2nm", "cell": {"a": 4.585, "c": 9.097}, "sites": [["Pd", "2a", 0, 0, 0], ["Cr", "2a", 0, 0, 0.3343], ["Ti", "2a", 0, 0, 0.6645], ["O", "4c", 0.1908, 0.1908, 0.5014], ["O", "4c", 0.1951, 0.1951, 0.1731], ["O", "4c", 0.202, 0.202, 0.8282]]}}, "notes_on_the_results": {"notes": ["Through its 6 O, Pd shares edges with 1 Cr and 1 Ti, and corners with 4 Cr and 4 Ti. Through its 6 O, Cr shares edges with 1 Pd and 1 Ti, and corners with 4 Pd and 4 Ti. Through its 6 O, Ti shares edges with 1 Pd and 1 Cr, and corners with 4 Pd and 4 Cr.", "The formation energy is relative to fcc Pd (ferromagnetic in r²SCAN, unlike the real metal; the moments lower that metal by about 10 meV per Pd atom), antiferromagnetic bcc Cr, ω-Ti (lower in r²SCAN than its usual form) and O₂ molecules.", "The TiO₂ in the mixture lies 14 meV per atom below its usual form, which is in space group P4_2/mnm (COD 9001681).", "The relaxed crystal is itself among the listed phases, one from Alexandria.", "In its magnetic order, a distortion strains the crystal by up to 0.4% and shifts atoms by up to 0.05 Å, which is averaged out in the structure that is given. Before that averaging, Cr has 6 O at 1.87 to 1.93 Å.", "Without a U, the gap in r²SCAN of a compound with moments on an open d shell can be several times too narrow."]}, "run_times": {"relaxation_and_ground_state": ["The learned potential PET-OMat, first guess at the structure, which DFT may not use (18 atoms): 7 s on 4 vCPUs (Intel Xeon).", "r²SCAN single point, 9 runs (18 atoms): from 12 s (100 k-points, light settings) to 40 s (192 k-points, spin-polarised) on 4 vCPUs (AMD EPYC), summing to 3.9 min.", "r²SCAN single point, 12 runs (spin-polarised): from 15 s (18 atoms, 128 k-points, light settings) to 41 s (36 atoms, 96 k-points) on 16 vCPUs (AMD EPYC), summing to 4.8 min.", "r²SCAN relaxation, 3 runs (spin-polarised): from 21 s (18 atoms, 192 k-points, 6 steps) to 88 s (36 atoms, 60 k-points, 10 steps) on 16 vCPUs (AMD EPYC), summing to 2.2 min.", "r²SCAN single point with band energies, 3 runs (36 atoms, 96 k-points, spin-polarised): from 42 s (bands at 10 k-points) to 2.1 min (bands at 129 k-points) on 16 vCPUs (AMD EPYC), summing to 4.1 min.", "Together these used 3.2 vCPU-hours."]}}